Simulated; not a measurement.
{"formula": "La2UO6", "space_group": "Immm", "property": "electric field gradients and quadrupole couplings", "method": {"name": "r²SCAN", "program": "dft", "known_error": "In our tests on 74 crystals, 83 quadrupole couplings of various elements lay typically 10% from the measured ones, and within 25% four times in five, though small ones can be far off."}, "notes": ["The gradients are for atoms at rest. Vzz is the tensor's principal value of largest size. A coupling is the size of eQVzz/h, for the isotope's tabulated quadrupole moment Q (Stone, IAEA, INDC(NDS)-0833, 2021). A site's number counts its element's sites in the structure's order. The gradients are calculated with harder PAW data than usual, which can change the gradients at elements other than U by about a tenth.", "Spin–orbit coupling is left out, which can move the gradients at and beside U. In our tests it moved some heavy elements' by next to nothing, and Bi's in Bi₂Se₃ by over half.", "The remaining notes are on the crystal's structure and ground state.", "Where empty 5f levels set the gap, that in r²SCAN can be far narrower than a hybrid functional's, and we haven't tested it against measurement.", "With spin–orbit coupling a gap in r²SCAN is usually too narrow, so it needn't be nearer the real one than the gap without."], "caution": "Some of these results are doubtful; see the notes after them.", "values": {"sites": {"La": {"Vzz_1e21_V_per_m2": -3.34, "asymmetry": 0.79, "isotope": "139La", "quadrupole_coupling_size_MHz": 16.6, "highest_NQR_line_MHz": 3.32}, "U": {"Vzz_1e21_V_per_m2": -17.0, "asymmetry": 0.72, "Vzz_axis": "along c"}, "O1": {"Vzz_1e21_V_per_m2": -3.07, "asymmetry": 0.97, "isotope": "17O", "quadrupole_coupling_size_MHz": 1.9, "highest_NQR_line_MHz": 0.505}, "O2": {"Vzz_1e21_V_per_m2": 2.56, "asymmetry": 0.14, "isotope": "17O", "quadrupole_coupling_size_MHz": 1.58, "highest_NQR_line_MHz": 0.473}}}, "structure": {"cell": {"a": 3.962, "b": 5.585, "c": 11.501}, "sites": [["La", "4i", 0, 0, 0.3363], ["U", "2a", 0, 0, 0], ["O", "4h", 0, 0.2793, 0.5], ["O", "8l", 0, 0.2321, 0.1486]], "relaxed_in": "r²SCAN", "starting_structure": "a calculated one from the Materials Project"}, "ground_state": {"method": "r²SCAN", "program": "dft", "energy_above_hull_meV_per_atom": 0, "magnetic_order": "none"}, "notes_on_the_results": {"notes": ["Where the asymmetry is near 1, Vzz's sign and axis say little."]}, "run_times": {"this_property": ["r²SCAN single point with electric field gradients (9 atoms, 320 k-points, 800 eV cutoff): 15 s on 4 vCPUs (AMD EPYC)."]}}